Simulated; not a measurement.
{"property": "hyperfine couplings of a paramagnetic defect, as ESR and ENDOR would see them", "host": "wurtzite GaN", "formula": "GaN", "defect": "Tc on a site of Ga", "symbol": "Tc_Ga", "charge": 1, "spin_S": "1/2", "method": "Every coupling is calculated by DFT, and not measured, in the plane-wave PAW program VASP 6.6.1 (a patched build), with the tensors as in Szász, Hornos, Marsman and Gali (Phys. Rev. B 88, 075202). Each is under its method's name: the screened hybrid HSE06; DD-PBE0, an unscreened hybrid with a share of 1/ε∞ = 0.184 of exact exchange (with ε∞ from r²SCAN in our DFT code); the meta-GGA r²SCAN; or the GGA PBEsol. With less exact exchange a trapped carrier tends to spread further. The cell has 156 sites, on r²SCAN's lattice from our DFT code, with one mean-value k-point, a cutoff of 405 eV and the PAW files Ga_d_GW, N and Tc_sv_GW. The starting structure and the spin came from an earlier search over sites, shapes and spins, in r²SCAN and HSE06 in our DFT code. HSE06 relaxed it at that spin, aiming at forces under 0.05 eV/Å. Each method was then made self-consistent at that one structure and spin, from HSE06's orbitals. To show the one k-point's error, which is probably smaller in the hybrids, PBEsol was also run on a 2×2×2 Monkhorst–Pack mesh. The contact term includes VASP's perturbative term for the core's polarisation at N and Tc, which VASP finds with a GGA's potential in every method. It leaves out the frozen core's polarisation at Ga. The calculation is scalar-relativistic, with no spin–orbit coupling, and so has no g shift and no orbital term. It has no vibrations either. Nuclear spins, moments and abundances are from EasySpin's table, after Stone (IAEA INDC(NDS)-0658 and 0650).", "lab_check": "For transition-metal guests' own nuclei, the method missed its check against 28 measured couplings: HSE06's median error in a coupling's size was 39%, with 8 within 30%. DD-PBE0's was 39%, r²SCAN's 51% and PBEsol's 48%. Even the 16 d³ and d⁵ ions of V to Fe, which have little orbital moment, were all too small in size in HSE06, by 30 to 57%. The 5 d⁷ and d⁸ ions of Co, Ni and Cu, whose orbital term is left out, were all too large, by 15 to 216%. For nuclei other than transition-metal guests' own, the method passed its check against 73 measured couplings of 45 centres: HSE06's median error in a coupling's size was 7%, with 65 within 30%. DD-PBE0's was 7%, r²SCAN's 10% and PBEsol's 19%. HSE06's median error in 16 measured quadrupole couplings' sizes was 8%, and 58 of 71 centres had the point group of their source's model. Signs weren't checked, and many of the measured values were read from abstracts or from others' tables. Another 8 measured centres have no finished calculation.", "known_error": "In tests in HSE06 on a few centres, the largest coupling of the atom with the most spin changed by up to 7% in a cell twice as large (5 centres, in SiC, AlN, Si₃N₄ and HfO₂), by up to 3% with a higher cutoff and finer grids (9 centres), and by under 1% when relaxed further (10). In the first two of those tests, weaker couplings changed by up to 11% and 6%. All of those were at the Γ point. For five more centres in smaller cells of InGaZnO₄, In₂O₃ and ZnO, three of them at a mean-value point, the higher cutoff and finer grids changed none by over 4%. In narrower gaps the spin reaches further, and the errors are larger: for Se⁺ in Si, in PBEsol, 512 sites on a mesh changed the nearest Si's coupling by about 20%, and a weaker one by over a factor of two. Each PAW file was tested on a few small radicals or free ions, against all-electron X2C in PySCF in the same functional, with the coupling's operator by our own code. Each isotope below has VASP's error in a for the worst test with s-like spin, and for the worst with pure p or d spin, whose a comes from polarisation alone, where there was such a test. Those errors are percentages of the all-electron HSE06 value, and a positive one lies on the side away from zero. With p or d spin, much of r²SCAN's and PBEsol's difference from HSE06 in a is this error in the core's treatment, so b and the atoms' spins compare the functionals more fairly. The field gradients weren't tested in that way. Quadrupole couplings of B, Zn, Ga, Ge and In may be somewhat off. Searching 47 defects again, with three times the random moves, found a state that was over 0.1 eV lower at 5 of their 154 stable charges (3%), all in oxides.", "definitions": "Couplings are for H = S·A·I, with the state's whole spin S, and include the sign of the isotope's magnetic moment. The isotropic part a is the contact term. The axial part b is half of the dipolar principal value of largest size, so an axial tensor has a + 2b along its axis and a − b across it. At g = 2, 28.0 MHz splits a line by 1 mT. Vzz is the electric field gradient's principal value of largest size, and η is |Vxx − Vyy|/|Vzz|. In the methods other than HSE06, b and Vzz are from the principal values whose axes lie nearest to HSE06's. An atom's spin is the net spin, in electrons, of all the space that is nearer to it than to any other atom, so a vacancy's is shared among its neighbours. The parts by angular momentum are those within its PAW sphere, which misses much of a diffuse orbital and can take in some of a neighbour's. Places are in Å from the defect's middle. They and the axes are in the Cartesian frame of the primitive cell below. A small v is a vacancy.", "notes": ["Spin lies in the d shell of Tc. Except in high-spin d⁵ and octahedral d³, the missing orbital term can change its couplings by up to a factor of three, or even their sign."], "structure_in_HSE06": {"in_words": "One Tc lies on a 4-fold site of Ga, with 4 N at 1.92 to 2.01 Å.", "atoms_as_element_x_y_z_spin": ["Tc 0.00 0.00 0.00 0.79", "N -1.61 0.91 -0.52 0.04", "N 1.65 0.88 -0.54 0.02", "N 0.05 -1.88 -0.54 0.02", "N 0.03 -0.03 2.01 0.03"]}, "spin_on_all_atoms_by_element": {"HSE06": {"Ga": 0.06, "N": 0.15, "Tc": 0.79}, "DD-PBE0": {"Ga": 0.07, "N": 0.16, "Tc": 0.77}, "r²SCAN": {"Ga": 0.07, "N": 0.17, "Tc": 0.76}, "PBEsol": {"Ga": 0.08, "N": 0.2, "Tc": 0.71}, "PBEsol on the mesh": {"Ga": 0.08, "N": 0.2, "Tc": 0.71}}, "isotopes": {"⁹⁹Tc": {"I": "9/2", "γ/2π_MHz/T": 9.629, "Q_barn": -0.129, "natural_abundance_percent": 0.0, "tests_on_radicals": {"with pure d spin": {"all_electron_a_in_HSE06_MHz": -621, "VASP's_error_percent": {"HSE06": 1, "r²SCAN": 2, "PBEsol": 0}}}}, "⁶⁹Ga": {"I": "3/2", "γ/2π_MHz/T": 10.248, "Q_barn": 0.171, "natural_abundance_percent": 60.108, "tests_on_radicals": {"with s-like spin": {"all_electron_a_in_HSE06_MHz": 1783, "VASP's_error_percent": {"HSE06": -1, "r²SCAN": -3, "PBEsol": 0}}, "with pure p spin": {"all_electron_a_in_HSE06_MHz": -310, "VASP's_error_percent": {"HSE06": 22, "r²SCAN": 31, "PBEsol": 5}}, "VASP's_error_in_b_in_HSE06_percent": -2}}, "¹⁴N": {"I": "1", "γ/2π_MHz/T": 3.078, "Q_barn": 0.02044, "natural_abundance_percent": 99.632, "tests_on_radicals": {"with s-like spin": {"all_electron_a_in_HSE06_MHz": 127, "VASP's_error_percent": {"HSE06": 2, "r²SCAN": 13, "PBEsol": 5}}, "with pure p spin": {"all_electron_a_in_HSE06_MHz": 26.2, "VASP's_error_percent": {"HSE06": 6, "r²SCAN": 67, "PBEsol": 22}}, "VASP's_error_in_b_in_HSE06_percent": 3}}}, "about_the_shells": "No symmetry was imposed on the runs. The approximate point group has those of the crystal's operations that keep the nearby atoms within 0.07 Å (0.2 Å in a flexible network, if its bonds match), and the main spins and their couplings within 15%, in HSE06 or on a mesh if one was run. Spins and tensors are averaged over it, since the supercell and its k-point often have less symmetry than the defect. Where they split like nuclei by more than that, the group found is too low. A shell is the nuclei of one element that lie about as far from the defect's middle and whose principal values match within about 5% of the largest, by symmetry or by chance. Its values are their mean, and its place, neighbours and axis are those of one of them. Only the defect's own atoms, those with the most spin and the most strongly coupled are given, and none that lies nearly as close to the defect's image in the next cell. The values are for one frozen structure, whose spin can be gathered on fewer atoms than ESR finds. A real centre that hops or tunnels between like distortions shows their average, and one on another of the host's sites may differ.", "approximate_point_group": "Cs", "shells": [{"nucleus": "⁹⁹Tc", "count": 1, "role": "the defect's own and the one with the most spin in HSE06", "place_Å": "0.00 0.00 0.00", "neighbours": "4 N at 1.92 to 2.01 Å", "spin_on_each_atom": {"HSE06": 0.788, "DD-PBE0": 0.773, "r²SCAN": 0.758, "PBEsol": 0.713, "PBEsol on the mesh": 0.714}, "spin_in_its_sphere_in_HSE06": {"s": 0.004, "p": -0.002, "d": 0.74}, "isotropic_a_MHz": {"HSE06": -266, "DD-PBE0": -260, "r²SCAN": -243, "PBEsol": -174, "PBEsol on the mesh": -175}, "core's_part_of_a_in_HSE06_MHz": -73.2, "axial_b_MHz": {"HSE06": 123, "DD-PBE0": 122, "r²SCAN": 108, "PBEsol": 117, "PBEsol on the mesh": 116}, "principal_values_in_HSE06_MHz": [-415, -363, -19.6], "axis_of_b_in_HSE06": "0.69 -0.40 -0.60", "quadrupole_coupling_eQVzz/h_MHz": {"HSE06": -46.3, "DD-PBE0": -45.6, "r²SCAN": -42.6, "PBEsol": -42.3, "PBEsol on the mesh": -42.2}, "η_in_HSE06": 0.06}, {"nucleus": "⁶⁹Ga", "count": 1, "place_Å": "-1.58 0.90 -2.53", "from_the_nearest_atom_with_the_most_spin_Å": 3.12, "neighbours": "4 N at 1.92 to 2.01 Å", "spin_on_each_atom": {"HSE06": 0.012, "DD-PBE0": 0.012, "r²SCAN": 0.013, "PBEsol": 0.014, "PBEsol on the mesh": 0.014}, "spin_in_its_sphere_in_HSE06": {"s": 0.004, "p": 0.009, "d": 0.002}, "isotropic_a_MHz": {"HSE06": 82.7, "DD-PBE0": 86.8, "r²SCAN": 99.1, "PBEsol": 106, "PBEsol on the mesh": 107}, "axial_b_MHz": {"HSE06": 6.35, "DD-PBE0": 6.55, "r²SCAN": 6.81, "PBEsol": 7.17, "PBEsol on the mesh": 7.18}, "principal_values_in_HSE06_MHz": [95.4, 76.5, 76.1], "axis_of_b_in_HSE06": "-0.02 0.01 1.00", "quadrupole_coupling_eQVzz/h_MHz": {"HSE06": 23.0, "DD-PBE0": 23.0, "r²SCAN": 22.6, "PBEsol": 22.7, "PBEsol on the mesh": 22.7}, "η_in_HSE06": 0.29}, {"nucleus": "⁶⁹Ga", "count": 2, "place_Å": "1.63 2.76 0.12", "from_the_nearest_atom_with_the_most_spin_Å": 3.21, "neighbours": "4 N at 1.93 to 1.99 Å", "spin_on_each_atom": {"HSE06": 0.01, "DD-PBE0": 0.011, "r²SCAN": 0.011, "PBEsol": 0.012, "PBEsol on the mesh": 0.012}, "spin_in_its_sphere_in_HSE06": {"s": 0.004, "p": 0.008, "d": 0.001}, "isotropic_a_MHz": {"HSE06": 70.7, "DD-PBE0": 74.2, "r²SCAN": 85.6, "PBEsol": 90.7, "PBEsol on the mesh": 88.8}, "axial_b_MHz": {"HSE06": 5.34, "DD-PBE0": 5.51, "r²SCAN": 5.76, "PBEsol": 6.1, "PBEsol on the mesh": 6.09}, "principal_values_in_HSE06_MHz": [81.4, 65.6, 65.2], "axis_of_b_in_HSE06": "-0.01 0.94 0.34", "quadrupole_coupling_eQVzz/h_MHz": {"HSE06": 15.8, "DD-PBE0": 15.9, "r²SCAN": 15.6, "PBEsol": 15.8, "PBEsol on the mesh": 15.9}, "η_in_HSE06": 0.23}, {"nucleus": "⁶⁹Ga", "count": 1, "place_Å": "-1.58 0.90 2.70", "from_the_nearest_atom_with_the_most_spin_Å": 3.26, "neighbours": "4 N at 1.94 to 1.98 Å", "spin_on_each_atom": {"HSE06": 0.007, "DD-PBE0": 0.007, "r²SCAN": 0.008, "PBEsol": 0.009, "PBEsol on the mesh": 0.009}, "spin_in_its_sphere_in_HSE06": {"s": 0.003, "p": 0.006, "d": 0.001}, "isotropic_a_MHz": {"HSE06": 46.7, "DD-PBE0": 49.1, "r²SCAN": 57.1, "PBEsol": 59.5, "PBEsol on the mesh": 60.3}, "axial_b_MHz": {"HSE06": 4.37, "DD-PBE0": 4.52, "r²SCAN": 4.6, "PBEsol": 5.07, "PBEsol on the mesh": 5.07}, "principal_values_in_HSE06_MHz": [55.5, 42.7, 42.0], "axis_of_b_in_HSE06": "0.84 -0.49 -0.24", "quadrupole_coupling_eQVzz/h_MHz": {"HSE06": 11.2, "DD-PBE0": 11.3, "r²SCAN": 11.1, "PBEsol": 11.6, "PBEsol on the mesh": 11.6}, "η_in_HSE06": 0.16}, {"nucleus": "⁶⁹Ga", "count": 4, "place_Å": "1.65 0.90 -2.53", "from_the_nearest_atom_with_the_most_spin_Å": 3.15, "neighbours": "4 N at 1.93 to 1.98 Å", "spin_on_each_atom": {"HSE06": 0.003, "DD-PBE0": 0.003, "r²SCAN": 0.004, "PBEsol": 0.004, "PBEsol on the mesh": 0.004}, "spin_in_its_sphere_in_HSE06": {"s": 0.001, "p": 0.003}, "isotropic_a_MHz": {"HSE06": 18.8, "DD-PBE0": 19.7, "r²SCAN": 24.2, "PBEsol": 22.4, "PBEsol on the mesh": 22.6}, "axial_b_MHz": {"HSE06": 1.82, "DD-PBE0": 1.87, "r²SCAN": 2.0, "PBEsol": 2.02, "PBEsol on the mesh": 2.03}, "principal_values_in_HSE06_MHz": [22.5, 17.2, 16.8], "axis_of_b_in_HSE06": "-0.08 -0.10 0.99", "quadrupole_coupling_eQVzz/h_MHz": {"HSE06": 14.8, "DD-PBE0": 14.7, "r²SCAN": 14.4, "PBEsol": 14.4, "PBEsol on the mesh": 14.4}, "η_in_HSE06": 0.39}, {"nucleus": "⁶⁹Ga", "count": 2, "place_Å": "1.63 0.90 2.70", "from_the_nearest_atom_with_the_most_spin_Å": 3.28, "neighbours": "4 N at 1.94 to 1.97 Å", "spin_on_each_atom": {"HSE06": 0.002, "DD-PBE0": 0.003, "r²SCAN": 0.002, "PBEsol": 0.003, "PBEsol on the mesh": 0.004}, "spin_in_its_sphere_in_HSE06": {"p": 0.002, "d": 0.001}, "isotropic_a_MHz": {"HSE06": 6.24, "DD-PBE0": 6.5, "r²SCAN": 1.57, "PBEsol": 8.44, "PBEsol on the mesh": 8.72}, "axial_b_MHz": {"HSE06": 1.51, "DD-PBE0": 1.57, "r²SCAN": 1.6, "PBEsol": 1.83, "PBEsol on the mesh": 1.83}, "principal_values_in_HSE06_MHz": [9.26, 5.2, 4.26], "axis_of_b_in_HSE06": "0.47 0.83 0.31", "quadrupole_coupling_eQVzz/h_MHz": {"HSE06": 6.92, "DD-PBE0": 6.96, "r²SCAN": 6.88, "PBEsol": 7.18, "PBEsol on the mesh": 7.18}, "η_in_HSE06": 0.45}, {"nucleus": "⁶⁹Ga", "count": 2, "place_Å": "3.26 -0.05 0.13", "from_the_nearest_atom_with_the_most_spin_Å": 3.26, "neighbours": "4 N at 1.93 to 1.97 Å", "spin_on_each_atom": {"HSE06": 0.002, "DD-PBE0": 0.002, "r²SCAN": 0.002, "PBEsol": 0.002, "PBEsol on the mesh": 0.002}, "spin_in_its_sphere_in_HSE06": {"p": 0.002}, "isotropic_a_MHz": {"HSE06": 6.19, "DD-PBE0": 6.18, "r²SCAN": 5.06, "PBEsol": 5.78, "PBEsol on the mesh": 5.98}, "axial_b_MHz": {"HSE06": 1.21, "DD-PBE0": 1.24, "r²SCAN": 1.36, "PBEsol": 1.31, "PBEsol on the mesh": 1.32}, "principal_values_in_HSE06_MHz": [8.62, 5.33, 4.62], "axis_of_b_in_HSE06": "0.83 -0.01 0.55", "quadrupole_coupling_eQVzz/h_MHz": {"HSE06": 11.8, "DD-PBE0": 11.8, "r²SCAN": 11.4, "PBEsol": 11.5, "PBEsol on the mesh": 11.6}, "η_in_HSE06": 0.24}, {"nucleus": "¹⁴N", "count": 1, "place_Å": "-1.61 0.91 -0.52", "from_the_nearest_atom_with_the_most_spin_Å": 1.92, "neighbours": "1 Tc at 1.92 Å and 3 Ga at 1.98 to 2.01 Å", "spin_on_each_atom": {"HSE06": 0.041, "DD-PBE0": 0.043, "r²SCAN": 0.049, "PBEsol": 0.049, "PBEsol on the mesh": 0.049}, "spin_in_its_sphere_in_HSE06": {"p": 0.015}, "isotropic_a_MHz": {"HSE06": -1.91, "DD-PBE0": -1.81, "r²SCAN": 1.13, "PBEsol": -1.5, "PBEsol on the mesh": -1.5}, "core's_part_of_a_in_HSE06_MHz": -1.38, "axial_b_MHz": {"HSE06": 2.54, "DD-PBE0": 2.53, "r²SCAN": 2.43, "PBEsol": 2.47, "PBEsol on the mesh": 2.46}, "principal_values_in_HSE06_MHz": [-4.96, -3.93, 3.17], "axis_of_b_in_HSE06": "-0.22 0.13 0.97", "quadrupole_coupling_eQVzz/h_MHz": {"HSE06": 0.1, "DD-PBE0": 0.1, "r²SCAN": 0.1, "PBEsol": 0.15, "PBEsol on the mesh": 0.15}}], "agreement_between_methods": {"about": "Each is against HSE06. The overlap is 1 − Σ|s − s′|/Σ(|s| + |s′|) over all atoms, and is 1 where their spins are the same. The counts and the mean are over the shells above that have a principal value of 5 MHz or more in HSE06, and the mean is of the changes' sizes, in the principal value whose axis lies nearest to that of HSE06's largest.", "DD-PBE0": {"overlap_of_the_atoms'_spins": 0.99, "shells_with_the_same_sign_of_a": "7 of 7", "same_strongest_shell": true, "mean_change_in_the_largest_principal_value_percent": 4}, "r²SCAN": {"overlap_of_the_atoms'_spins": 0.97, "shells_with_the_same_sign_of_a": "7 of 7", "same_strongest_shell": true, "mean_change_in_the_largest_principal_value_percent": 21}, "PBEsol": {"overlap_of_the_atoms'_spins": 0.93, "shells_with_the_same_sign_of_a": "7 of 7", "same_strongest_shell": true, "mean_change_in_the_largest_principal_value_percent": 22}}, "host_crystal": {"space_group": "P6_3mc", "primitive_cell_Å": ["3.1839 0.0000 0.0000", "-1.5920 2.7574 0.0000", "0.0000 0.0000 5.1846"], "supercell_matrix": [[3, -1, 1], [-2, -3, 2], [1, -2, -2]], "nearest_image_Å": 12.6}, "run_times": ["a rough start in PBEsol or PBEsol+U, an HSE06 relaxation, and the couplings in HSE06 and then in the three other methods, and in PBEsol on a mesh, in VASP (156 atoms): 17,377 s on 32 vCPUs (Intel Xeon)."]}